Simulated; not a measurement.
{"formula": "RbS3", "space_group": "P-1", "property": "spin–orbit splittings at the band edges", "method": {"name": "r²SCAN with spin–orbit coupling", "program": "dft", "known_error": "In our tests on 11 semiconductors with no atom heavier than tellurium, r²SCAN's split-off energies were typically 5% under the measured ones (in Carrier and Wei, arXiv:cond-mat/0403409), while its gaps are usually too narrow, and its spin splittings have had only one test against measurement (Sakano et al., arXiv:1205.3005)."}, "notes": ["The bands, and so the gap, were made self-consistent with spin–orbit coupling, with no atom moved.", "The crystal has an inversion, which with time reversal keeps every level twofold, so no band's spins are split.", "Coordinates of k are in the reciprocal axes of the conventional cell."], "caution": "The crystal's structure or ground state is in some doubt; see the notes after the results.", "values": {"r²SCAN_gap_without_the_coupling_eV": 1.1, "r²SCAN_gap_with_the_coupling_eV": 1.1, "valence_top_at": "near k = (0.2, 0.2, 0.08)", "conduction_bottom_at": "zone-boundary point k = (0.5, 0, 0)", "valence_spin_splitting_meV": 0, "valence_spin_splitting_coefficient_α_eV_Å": 0, "conduction_spin_splitting_meV": 0, "conduction_spin_splitting_coefficient_α_eV_Å": 0}, "structure": {"cell": {"a": 6.251, "b": 6.739, "c": 6.774, "alpha": 89.16, "beta": 117.64, "gamma": 106.23}, "sites": [["Rb", "2i", -0.0545, 0.2902, 0.23], ["S", "2i", -0.0597, 0.1826, 0.7296], ["S", "2i", 0.318, 0.2409, 0.8621], ["S", "2i", 0.4737, 0.4691, 0.7387]], "relaxed_in": "r²SCAN+rVV10", "starting_structure": "a calculated one from the Alexandria database"}, "ground_state": {"method": "r²SCAN+rVV10", "program": "dft", "energy_above_hull_meV_per_atom": 38, "magnetic_order": "none"}, "notes_on_the_results": {"notes": ["Without the coupling, neither edge is a threefold level that lies clear of the other bands, so no split-off energy is given.", "The remaining notes are on the crystal's structure and ground state.", "The crystal's relaxation moved far from the starting structure.", "Another structure of this formula, one built by analogy with a form of CsS₃, in space group P-1 too but with its atoms arranged differently, lies 35 meV per atom below the crystal.", "At its size, the gap in r²SCAN+rVV10 is typically 20 to 40% too narrow, by our tests, and can be under half the real one."]}, "run_times": {"this_property": ["r²SCAN single point (8 atoms, 48 k-points): 5 s on 4 vCPUs (Intel Xeon).", "r²SCAN single point (8 atoms, 180 k-points): 3 s on 16 vCPUs (AMD EPYC).", "r²SCAN single point with band energies (8 atoms, 48 k-points, bands at 156 k-points): 3 s on 16 vCPUs (AMD EPYC).", "r²SCAN single point with band energies, 2 runs (8 atoms, 48 k-points): 5 s (bands at 15 k-points) and 17 s (bands at 61 k-points) on 4 vCPUs.", "r²SCAN+SOC single point with band energies (8 atoms, 48 k-points, with a search for the band edges over many further k-points): 8 s on 16 vCPUs (Intel Xeon).", "Together these used 5.5 vCPU-minutes."]}}